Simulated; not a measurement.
{"material": "amorphous Si₉₅H₅ at 2.381 g/cm³", "nominal_atomic_percent": {"H": 5.0, "Si": 95.0}, "how_its_cells_were_made": "Learned potentials (NEPs) cooled 6 melts of about 104 atoms (starting temperature 1900 to 2200 K) at 4.2 to 280 K/ps, at the stated density. Of several coolings of each, the amorphous one of lowest energy was annealed by the learned potential PET-MAD. The amorphous ones were 5 from NEP89 and 1 from the NEP fitted to PBEsol. VASP, in r²SCAN+rVV10 without spin, then relaxed each glass's atoms at 0 K. Springs hindered gas molecules from forming while it was hot. The density is an input. So fast a quench leaves far more dangling bonds than a real film has, and the composition may really crystallise or unmix.", "cell": "Number 1 of 6. One cell's values scatter about the glass's.", "atoms_in_the_cell": {"H": 6, "Si": 100}, "structure": {"method": "A learned potential's quench, last relaxed in r²SCAN+rVV10 by our DFT code.", "cubic_cell_side_angstrom": 12.521, "positions_angstrom": {"H": [[0.56, 9.47, 7.63], [3.78, 10.49, 9.18], [12.05, 11.28, 9.33], [12.51, 10.38, 5.5], [12.34, 7.32, 7.53], [5.06, 9.64, 1.49]], "Si": [[7.53, 11.65, 4.01], [5.62, 6.07, 5.38], [2.45, 6.42, 4.23], [2.64, 6.93, 8.17], [1.47, 9.96, 11.37], [4.17, 2.57, 10.36], [4.43, 5.43, 0.17], [9.85, 4.5, 4.53], [7.71, 7.92, 10.75], [4.17, 9.53, 3.92], [8.48, 6.13, 11.98], [2.25, 11.54, 4.78], [9.61, 0.84, 11.5], [10.52, 5.19, 8.01], [11.0, 1.67, 9.85], [7.61, 1.15, 10.38], [1.62, 5.4, 9.69], [3.67, 9.1, 1.63], [12.18, 5.49, 1.95], [3.49, 5.88, 6.22], [6.38, 6.43, 9.37], [0.61, 8.38, 2.91], [0.96, 3.0, 12.29], [6.49, 2.34, 5.05], [12.09, 5.17, 5.08], [11.48, 8.67, 1.2], [11.5, 11.69, 2.96], [5.25, 11.65, 3.46], [8.94, 7.91, 6.31], [2.85, 0.28, 0.65], [12.29, 11.39, 10.8], [4.12, 7.79, 11.78], [2.13, 12.03, 7.62], [3.18, 9.75, 6.04], [8.15, 4.57, 2.9], [10.55, 7.09, 2.56], [10.26, 0.76, 7.85], [8.5, 9.86, 2.84], [10.41, 2.2, 4.42], [2.8, 4.26, 11.38], [7.05, 8.23, 2.05], [9.0, 5.59, 6.39], [6.2, 8.66, 12.38], [4.48, 7.8, 9.3], [9.87, 9.14, 8.15], [1.49, 3.54, 8.3], [1.38, 8.48, 6.88], [8.51, 6.48, 1.71], [1.64, 1.3, 8.99], [5.08, 9.29, 7.52], [11.12, 10.62, 5.0], [8.42, 2.15, 8.46], [4.32, 0.31, 7.3], [1.4, 6.87, 1.22], [9.95, 8.67, 4.31], [6.47, 5.04, 11.35], [6.22, 2.7, 11.37], [10.18, 10.55, 1.39], [1.37, 1.75, 1.68], [12.18, 6.45, 10.51], [1.22, 0.81, 5.86], [4.71, 3.84, 2.02], [6.94, 11.47, 10.05], [11.3, 7.32, 8.6], [4.69, 0.79, 5.04], [2.66, 3.09, 2.95], [6.9, 8.9, 6.02], [0.44, 7.99, 12.01], [3.53, 6.8, 2.09], [8.16, 2.46, 1.93], [6.0, 11.39, 7.93], [8.75, 9.89, 10.11], [6.71, 3.1, 7.24], [1.04, 10.63, 2.97], [11.44, 3.94, 0.4], [11.64, 1.77, 6.3], [3.22, 3.68, 6.78], [2.86, 2.21, 5.04], [5.1, 12.45, 1.21], [2.1, 10.64, 0.95], [0.44, 7.39, 5.01], [10.13, 11.1, 11.66], [0.41, 1.14, 10.92], [10.4, 5.09, 11.28], [1.14, 4.67, 3.5], [9.86, 3.66, 9.56], [3.05, 0.6, 10.83], [12.16, 3.94, 7.02], [11.68, 1.42, 2.56], [10.18, 2.04, 0.88], [7.66, 11.1, 6.28], [5.56, 10.88, 11.88], [6.03, 2.09, 1.06], [3.53, 10.84, 10.6], [4.68, 2.47, 8.1], [5.93, 8.04, 4.11], [8.3, 1.31, 3.94], [9.92, 11.14, 6.93], [6.06, 4.33, 3.89], [6.89, 5.43, 7.25]]}}, "density": {"method": "It's an input.", "g_per_cm3": 2.38}, "pressure": {"method": "The static pressure at that density, in r²SCAN+rVV10 by our DFT code.", "known_error": "It was within 1.5 GPa of VASP's in 19 films. It depends on the quench, and isn't a prediction of a deposited film's stress.", "gpa": 3.5}, "thermal_conductivity": {"method": "Calculated by the harmonic theory of Allen and Feldman, in r²SCAN+rVV10 without spin, by our plane-wave PAW DFT code. That relaxed the cell's atoms again at its volume, to 0.003 eV/Å, and found its force constants by perturbation theory, at 500 eV and the k-point (¼, ¼, ¼). They were interpolated to 4×4×4 wavevectors. The long-ranged forces of the Born charges are left out in this cell, where the filled and empty levels at that k-point, which may be a defect's, lie within 0.5 eV, and the levels there are smeared by 0.05 eV. A mode's diffusivity sums its couplings to the others by the heat flux, and we gave that sum's delta function a Gaussian's standard deviation of 1.1 meV, which is four spacings of the lower half of the modes. The modes have Bose–Einstein statistics, and the structure is frozen at every temperature. Anharmonicity, the long free paths of sound waves, any electrons' heat and a film's interfaces are left out.", "known_error": "It failed its check, and can read far too low. For 17 films of silicon nitride, silicon and carbon at room temperature, it gave a median 0.7 of the measured value, and 0.4 to 1.0 for eight in ten. It told them apart no better than one constant does. Hydrogenated silicon came out at a third of the measured value, and a bulk diamond-like carbon at under a tenth. Three carbon films read 0.8 to 1.5 at room temperature, and 0.4 to 0.9 at 100 K.", "cautions": ["Some of these results are doubtful; see the notes after them."], "at_300_k_w_per_m_k": 0.733, "along_x_y_and_z_at_300_k_w_per_m_k": [0.67, 0.746, 0.783], "by_temperature_w_per_m_k": {"100 K": 0.44, "150 K": 0.578, "200 K": 0.657, "250 K": 0.704, "300 K": 0.733, "400 K": 0.766, "500 K": 0.782, "600 K": 0.792}, "notes_on_the_results": {"cautions": ["In this cell, halving or doubling the Gaussian changes the value at 100 K by 11%."]}}, "run_times": ["r²SCAN+rVV10 relaxation, perturbation theory and Allen–Feldman sums in our DFT code (106 atoms): 2,536 s on 16 vCPUs (Intel Xeon)."]}